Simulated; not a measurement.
{"formula": "Pt5CdAs", "space_group": "P4/mmm", "property": "electric field gradients and quadrupole couplings", "method": {"name": "r²SCAN", "program": "dft", "known_error": "In our tests on 74 crystals, 83 quadrupole couplings of various elements lay typically 10% from the measured ones, and within 25% four times in five, though small ones can be far off."}, "notes": ["The gradients are for atoms at rest. Vzz is the tensor's principal value of largest size. A coupling is the size of eQVzz/h, for the isotope's tabulated quadrupole moment Q (Stone, IAEA, INDC(NDS)-0833, 2021). A site's number counts its element's sites in the structure's order.", "Spin–orbit coupling is left out, which can move the gradients at and beside Pt. In our tests it moved some heavy elements' by next to nothing, and Bi's in Bi₂Se₃ by over half."], "caution": "Some of these results are doubtful; see the notes after them.", "values": {"sites": {"Pt1": {"Vzz_1e21_V_per_m2": null}, "Pt2": {"Vzz_1e21_V_per_m2": null}, "Cd": {"Vzz_1e21_V_per_m2": 0.47, "asymmetry": 0.0}, "As": {"Vzz_1e21_V_per_m2": 3.13, "asymmetry": 0.0, "Vzz_axis": "along c", "isotope": "75As", "quadrupole_coupling_size_MHz": 23.5, "highest_NQR_line_MHz": 11.8}}}, "structure": {"cell": {"a": 3.98, "c": 7.229}, "sites": [["Pt", "1a", 0, 0, 0], ["Pt", "4i", 0, 0.5, 0.2863], ["Cd", "1c", 0.5, 0.5, 0], ["As", "1b", 0, 0, 0.5]], "relaxed_in": "r²SCAN", "starting_structure": "a calculated one from the Materials Project"}, "ground_state": {"method": "r²SCAN", "program": "dft", "energy_above_hull_meV_per_atom": 0, "magnetic_order": "none"}, "notes_on_the_results": {"notes": ["In 10²¹ V/m², Vzz comes out as −6.55 (asymmetry 0.00) at Pt1 and +3.7 (asymmetry 0.52) at Pt2. That isn't given as a value, since it's what is left of large parts that cancel, on which our codes have disagreed.", "By Löwdin's projections, As's p orbital along the axis of Vzz holds 1.15 electrons, and the two across it 1.19 each on average. These counts move charge from anions to cations, so they compare only between sites with like neighbours, and to about 0.03 electron. In our tests an imbalance of under 0.2 electron followed the gradient poorly.", "At Cd, a coarser mesh of k-points may change the gradient by up to a quarter, or by 0.04 × 10²¹ V/m² where it is small."]}, "run_times": {"this_property": ["r²SCAN single point with electric field gradients (7 atoms, 3,468 k-points): 15 s on 16 vCPUs (AMD EPYC).", "r²SCAN single point with electric field gradients (7 atoms, 1,536 k-points): 20 s on 4 vCPUs (AMD EPYC).", "r²SCAN single point (7 atoms, 810 k-points): 17 s on 4 vCPUs (AMD EPYC).", "Together these used 6.5 vCPU-minutes."]}}